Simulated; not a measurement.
{"formula": "Y6Ni20P13", "space_group": "P-6", "property": "surface energy and work function", "of": {"face": "(2 1 -3 0)", "terminations": ["Y, with Ni at 0.11 Å, Y at 0.25 Å and P at 0.38 Å beneath it as cut", "YNiP, with NiP at 0.27 Å and P at 0.53 Å beneath it as cut"]}, "method": {"name": "r²SCAN on a slab", "program": "dft", "known_error": "In our r²SCAN tests, work functions were 0.2 eV too low on average and up to 0.7 (37 faces of 16 crystals), and five elements' mean surface energies within 21% of measurement; compounds' are untested."}, "notes": ["The slab has no spin, so any moment that Ni would take up at the face is left out.", "The surface stress is rough: in our test on one face of a metal, it went from 0.8 to 1.9 N/m with the mesh and the thickness.", "The cut breaks 24.1 Y–Ni (2.91 to 3.15 Å), 12.8 Ni–P (2.13 to 2.47 Å), 12.8 Y–P (2.83 to 2.92 Å) and 12.0 Ni–Ni (2.46 to 2.84 Å) bonds per nm², for the two new faces together.", "The slab's two sides differ, so its energy and stress are their means, and any pair of numbers is in the order of the terminations.", "The slab is bare and stoichiometric. A learned potential (PET-OMat) chose its cut and starting positions, from which r²SCAN relaxed it, with its middle held. A reconstruction may have been missed, and no other thickness was tried."], "values": {"mean_surface_energy_J_per_m2": 1.82, "work_function_eV": [3.2, 4.19], "mean_tensile_surface_stress_averaged_over_directions_N_per_m": 0.5, "outer_atoms_move_out_from_slab_middle_A": [{"Y": -0.22}, {"P": -0.16, "Y": -0.13, "Ni": -0.26}]}, "structure": {"cell": {"a": 12.578, "c": 3.743}, "sites": [["Y", "3j", 0.1365, 0.5215, 0], ["Y", "3k", 0.1971, 0.1457, 0.5], ["Ni", "1a", 0, 0, 0], ["Ni", "1d", "1/3", "2/3", 0.5], ["Ni", "3j", 0.1053, 0.7504, 0], ["Ni", "3j", 0.3477, 0.0928, 0], ["Ni", "3j", 0.5622, 0.1383, 0], ["Ni", "3k", 0.0783, 0.3112, 0.5], ["Ni", "3k", 0.4214, 0.4038, 0.5], ["Ni", "3k", 0.5184, 0.262, 0.5], ["P", "1e", "2/3", "1/3", 0], ["P", "3j", 0.0517, 0.1963, 0], ["P", "3j", 0.3844, 0.2867, 0], ["P", "3k", 0.1899, 0.7203, 0.5], ["P", "3k", 0.4349, 0.0563, 0.5]], "relaxed_in": "r²SCAN", "starting_structure": "a calculated one from the Materials Project", "slab": {"atoms": 117, "thickness_A": 12.4, "surface_cell": {"a": 3.74, "b": 33.28, "gamma": 90.0}}}, "ground_state": {"method": "r²SCAN", "program": "dft", "energy_above_hull_meV_per_atom": 0, "magnetic_order": "none"}, "notes_on_the_results": {"notes": ["Another cut of this face gives 1.81 J/m², as the mean of its two sides."]}, "run_times": {"this_property": ["The learned potential PET-OMat, first guess at the structure, which DFT may not use (39 atoms): 8 s on 4 vCPUs (AMD EPYC).", "The learned potential PET-OMat, screening and relaxations of candidate slabs, 5 runs: from 9 s (at most 112 atoms) to 4.7 min (at most 112 atoms, 2 faces) on 16 vCPUs (AMD EPYC), summing to 14 min.", "r²SCAN relaxation in a fixed cell, 6 runs (cell with vacuum): from 59 s (39 atoms, 30 k-points, 5 steps) to 19 min (117 atoms, 20 k-points, 10 steps) on 16 vCPUs (AMD EPYC), summing to 38 min.", "r²SCAN single point, 10 runs: from 75 s (39 atoms, 75 k-points, cell with vacuum) to 8.3 min (117 atoms, 30 k-points, cell with vacuum) on 16 vCPUs (AMD EPYC), summing to 40 min.", "Together these used 25 vCPU-hours.", "These runs were for 6 cuts of its faces together."]}}